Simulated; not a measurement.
{"material": "amorphous SiO₂/largely crystalline HfO₂ with an oxide layer of 50% Hg and 50% Ta", "family": "dipole layers between amorphous silica and largely crystalline hafnia", "design": {"dopant": "Hg", "codopant": "Ta", "share": 50}, "added_cations_1e14_per_cm2": {"Hg": 3.63, "Ta": 3.63}, "method": "Learned potentials made this structure. NEP89 quenched the two films, and PET-MAD relaxed them, and then, with every mass set to 25 u, melted the middle of the stack at 5000 K, held it at 3200 K for 4.5 ps, cooled it to 1400 K in 9 ps and then to 100 K, and relaxed it. r²SCAN at 500 eV (PAW, Γ point, dipole correction) then relaxed it for up to 12 steps, towards 0.12 eV/Å. Atoms tagged 0 stayed where the potentials put them, and those tagged 2 moved as one body. The undoped stacks' and crystalline oxides' values were calculated beforehand in the DFT code, with the same PAW files. A threshold shift is the vacuum step of a blank, which is the same stack with a layer of HfO₂, less this stack's.", "check_against_measurements": "This method missed its check: for six elements, differences between mean shifts were 0.32 V off, where 0.25 was allowed and predicting no change gives 0.44. That supports a large change's direction, and not its size. The other quantities are unchecked. No measured shift was compared for Hg.", "limits": "There is no silicon channel, gate metal or fixed charge, and the layer was put at the interface by hand. The potentials have no explicit long-range electrostatics. PET-MAD's energies favour large dipoles more than r²SCAN's do, so it probably exaggerates differences between layers. The slab's free faces can set its gap. The melt's height is fixed by an assumed volume for each oxide, which the added thickness mostly repeats.", "note": "This is one small glass. Its step scatters from glass to glass by 0.6 to 1.2 V, depending on the layer, so only the mean of many is a prediction. A state's shares are as the DFT code divides it among the atoms, and another division would give other shares.", "zero_of_the_shifts": "The blank only adds HfO₂ to HfO₂, which should shift nothing, yet its vacuum step lies 0.26 ± 0.05 V from that of the stack with no layer, for an unknown cause. So the zero of these shifts is unsure by about that much, and those from the blank were mostly more negative than the measured ones.", "r2SCAN": {"vacuum_step_hafnia_less_silica_eV": -0.245, "slab_gap_eV": 2.584, "highest_filled_state_shares": {"O": 0.82, "Si": 0.0, "Hf": 0.04, "Hg": 0.13, "Ta": 0.01}, "lowest_empty_state_shares": {"O": 0.4, "Si": 0.02, "Hf": 0.01, "Hg": 0.54, "Ta": 0.03}, "threshold_shift_V": -1.28, "largest_force_left_eV_per_angstrom": 0.06, "dopants": {"Hg": {"effective_coordination_number": 2.35, "oxygen_bond_angstrom": 2.2, "share_of_its_oxygens_on_Si": 0.2, "share_of_its_oxygens_on_Hf": 0.8}, "Ta": {"effective_coordination_number": 4.83, "oxygen_bond_angstrom": 1.916, "share_of_its_oxygens_on_Si": 0.26, "share_of_its_oxygens_on_Hf": 0.68}}, "Si_O_Si_bridges": 42, "oxygens_on_one_Si": 12, "O_O_bonds": 1}, "structure_from_the_learned_potentials": {"cell_angstrom": [10.5, 10.5, 29.0], "elements": "O Si Si O O O Si O O O O Si O Si Si O Si Si O O O Si Si O O O O O O O O O Si O O O Si Si O O O Si O O O O Si O Si O Si O O O O Si O O Si Si O O Si Si O O Si O Si O O O Hf O O Hf O O Hf O O O Hf Hf Hf O O Hf O O Hf O O Hf O O O Hf O O O O O O Hf Hf O O O O O O O O O O O Hf Hf O O O O O O Hf Hf O O Hf O O Hf Hf Hf O O O O Hf O Hf Hf Hf O O O O Hg Ta Hg O Ta O O Ta O O Hg O O O Ta Hg O O", "tags": "1101111001111010111110111011011110010100000000110000011001111100100100001221221122211221221112221111111221112112122212211121221222112222211112211111111111111111111111", "positions_angstrom": [[0.318, 0.846, 9.696], [2.091, 8.363, 9.135], [0.545, 3.571, 8.617], [2.299, 1.097, 11.408], [9.847, 3.802, 9.859], [7.675, 2.389, 11.238], [4.251, 2.628, 14.661], [4.433, 6.752, 5.03], [5.133, 9.379, 5.526], [1.764, 8.117, 14.514], [4.849, 5.472, 9.272], [9.976, 7.341, 10.594], [2.207, 1.165, 18.478], [8.955, 9.348, 6.667], [6.998, 0.851, 11.13], [5.259, 4.156, 5.086], [3.238, 8.616, 14.035], [8.57, 8.576, 13.08], [3.04, 10.096, 13.415], [1.721, 2.984, 9.52], [4.86, 1.261, 15.274], [8.358, 6.497, 7.921], [2.308, 0.995, 13.018], [0.658, 3.644, 16.735], [3.178, 1.104, 8.961], [4.256, 7.725, 7.468], [9.13, 6.729, 9.344], [0.217, 6.114, 11.381], [6.817, 6.023, 7.844], [5.581, 3.22, 13.942], [0.789, 1.072, 13.539], [6.637, 0.608, 12.674], [4.482, 0.114, 9.076], [9.848, 2.943, 7.643], [9.446, 10.3, 7.881], [4.485, 8.52, 15.082], [4.066, 5.213, 5.464], [1.862, 1.419, 9.906], [5.896, 3.523, 7.497], [5.955, 1.586, 5.571], [10.474, 4.151, 5.354], [6.244, 3.152, 5.951], [1.408, 8.662, 7.704], [2.59, 8.597, 5.463], [10.284, 9.016, 5.742], [8.441, 7.936, 7.241], [8.338, 3.138, 9.936], [8.253, 10.456, 10.45], [6.064, 0.06, 6.185], [7.864, 3.404, 5.764], [1.165, 8.214, 6.171], [2.559, 4.74, 5.017], [1.379, 4.453, 7.52], [8.276, 1.861, 8.925], [5.59, 0.51, 10.237], [1.242, 4.994, 5.968], [0.971, 6.608, 6.0], [2.6, 6.782, 9.16], [9.882, 0.704, 14.21], [9.227, 0.575, 9.267], [3.054, 2.295, 13.604], [7.219, 4.271, 9.638], [9.262, 3.897, 6.429], [3.867, 6.323, 8.257], [3.465, 9.254, 9.456], [5.434, 0.229, 7.685], [4.122, 8.143, 5.87], [0.778, 8.349, 10.155], [6.134, 4.733, 8.558], [9.126, 5.378, 7.07], [7.634, 10.082, 6.028], [3.843, 5.244, 7.064], [5.602, 10.078, 19.815], [5.557, 7.616, 22.166], [5.556, 10.339, 21.973], [0.25, 2.075, 18.524], [9.056, 7.615, 22.165], [7.308, 5.129, 23.928], [9.226, 3.269, 15.96], [5.962, 9.004, 17.673], [9.059, 10.338, 21.974], [0.306, 2.688, 23.978], [9.057, 3.836, 23.555], [7.234, 2.285, 18.473], [6.714, 1.558, 14.471], [3.806, 5.13, 23.928], [9.055, 2.365, 22.165], [2.11, 10.035, 19.833], [3.806, 7.938, 23.98], [7.306, 2.688, 23.983], [9.011, 10.088, 19.863], [0.291, 0.987, 20.26], [3.909, 9.071, 19.994], [9.058, 9.085, 23.556], [0.307, 7.937, 23.979], [0.308, 10.38, 23.93], [8.872, 8.098, 11.533], [0.258, 7.562, 18.65], [9.034, 3.455, 18.048], [8.9, 2.031, 14.257], [8.985, 1.01, 18.431], [3.763, 6.109, 20.311], [0.422, 6.214, 20.272], [0.306, 5.13, 23.928], [2.057, 3.835, 23.554], [9.089, 4.808, 19.8], [2.684, 3.621, 18.26], [7.383, 7.392, 16.308], [7.306, 10.378, 23.93], [3.852, 1.002, 20.383], [0.069, 7.469, 16.589], [9.058, 5.089, 21.97], [5.585, 6.355, 18.341], [2.058, 10.338, 21.973], [5.557, 5.09, 21.972], [5.557, 2.364, 22.167], [7.356, 3.711, 19.927], [5.557, 3.836, 23.555], [7.306, 6.5, 22.454], [9.083, 8.715, 18.363], [7.111, 8.414, 13.739], [0.399, 3.679, 19.787], [2.057, 2.364, 22.165], [5.422, 1.059, 18.386], [3.807, 2.688, 23.981], [3.806, 1.249, 22.456], [5.564, 4.975, 19.851], [7.307, 7.937, 23.982], [2.056, 5.089, 21.972], [2.057, 9.085, 23.556], [7.308, 6.208, 20.279], [1.881, 5.926, 18.0], [0.306, 6.5, 22.454], [5.558, 9.086, 23.556], [0.305, 1.249, 22.455], [2.056, 7.616, 22.163], [3.807, 10.379, 23.931], [7.365, 2.621, 16.32], [0.324, 8.998, 20.13], [2.15, 4.896, 19.897], [7.222, 8.901, 19.997], [7.306, 1.25, 22.456], [3.806, 6.5, 22.454], [7.391, 7.469, 18.47], [10.058, 0.254, 15.805], [9.53, 5.108, 15.092], [3.63, 3.657, 15.776], [0.019, 1.57, 16.305], [5.453, 6.275, 13.233], [6.335, 8.815, 15.758], [7.639, 5.532, 14.221], [3.66, 7.486, 12.845], [2.196, 4.589, 16.609], [9.222, 10.033, 13.343], [7.209, 10.401, 15.56], [0.348, 6.839, 14.982], [9.55, 7.526, 13.852], [5.414, 3.487, 18.386], [2.012, 6.636, 12.024], [9.063, 6.183, 18.396], [1.997, 8.641, 18.283], [7.252, 0.987, 20.269], [3.934, 2.27, 18.933], [3.841, 7.575, 18.157], [1.771, 5.523, 15.009], [3.85, 3.574, 20.354]]}, "structure_after_r2SCAN": {"cell_angstrom": [10.5, 10.5, 29.0], "elements": "O Si Si O O O Si O O O O Si O Si Si O Si Si O O O Si Si O O O O O O O O O Si O O O Si Si O O O Si O O O O Si O Si O Si O O O O Si O O Si Si O O Si Si O O Si O Si O O O Hf O O Hf O O Hf O O O Hf Hf Hf O O Hf O O Hf O O Hf O O O Hf O O O O O O Hf Hf O O O O O O O O O O O Hf Hf O O O O O O Hf Hf O O Hf O O Hf Hf Hf O O O O Hf O Hf Hf Hf O O O O Hg Ta Hg O Ta O O Ta O O Hg O O O Ta Hg O O", "tags": "1101111001111010111110111011011110010100000000110000011001111100100100001221221122211221221112221111111221112112122212211121221222112222211112211111111111111111111111", "positions_angstrom": [[0.401, 0.815, 9.66], [2.117, 8.379, 9.125], [0.545, 3.571, 8.617], [2.431, 0.955, 11.342], [9.84, 3.764, 9.863], [7.694, 2.288, 11.24], [4.648, 2.242, 14.563], [4.433, 6.752, 5.03], [5.133, 9.379, 5.526], [2.071, 7.712, 14.286], [4.852, 5.478, 9.27], [10.122, 7.217, 10.52], [2.662, 0.615, 18.317], [8.955, 9.348, 6.667], [7.106, 0.71, 11.129], [5.259, 4.156, 5.086], [3.559, 8.225, 13.842], [8.813, 8.172, 13.076], [3.376, 9.692, 13.155], [1.727, 2.966, 9.52], [5.193, 0.9, 15.283], [8.358, 6.497, 7.921], [2.629, 0.622, 12.916], [1.091, 3.129, 16.573], [3.264, 1.134, 8.94], [4.256, 7.725, 7.468], [9.22, 6.674, 9.28], [0.445, 5.961, 11.152], [6.817, 6.023, 7.844], [6.007, 2.765, 13.854], [1.153, 0.592, 13.535], [6.89, 0.285, 12.647], [4.532, 0.103, 9.089], [9.848, 2.943, 7.643], [9.446, 10.3, 7.881], [4.764, 8.127, 14.935], [4.066, 5.213, 5.464], [1.938, 1.399, 9.887], [5.896, 3.523, 7.497], [5.955, 1.586, 5.571], [10.474, 4.151, 5.354], [6.244, 3.152, 5.951], [1.408, 8.662, 7.704], [2.59, 8.597, 5.463], [10.284, 9.016, 5.742], [8.441, 7.936, 7.241], [8.332, 3.086, 9.952], [8.375, 10.37, 10.428], [6.064, 0.06, 6.185], [7.864, 3.404, 5.764], [1.165, 8.214, 6.171], [2.559, 4.74, 5.017], [1.379, 4.453, 7.52], [8.317, 1.816, 8.934], [5.669, 0.422, 10.246], [1.242, 4.994, 5.968], [0.971, 6.608, 6.0], [2.603, 6.789, 9.138], [10.234, 0.243, 14.177], [9.305, 0.554, 9.269], [3.439, 1.865, 13.532], [7.205, 4.216, 9.637], [9.262, 3.897, 6.429], [3.867, 6.323, 8.257], [3.485, 9.265, 9.441], [5.434, 0.229, 7.685], [4.122, 8.143, 5.87], [0.835, 8.34, 10.16], [6.134, 4.733, 8.558], [9.126, 5.378, 7.07], [7.634, 10.082, 6.028], [3.843, 5.244, 7.064], [6.036, 9.481, 19.67], [6.028, 6.994, 22.019], [6.027, 9.717, 21.826], [0.702, 1.494, 18.387], [9.528, 6.993, 22.018], [7.78, 4.508, 23.78], [9.65, 2.818, 15.877], [6.308, 8.461, 17.601], [9.53, 9.717, 21.826], [0.777, 2.067, 23.83], [9.528, 3.215, 23.407], [7.689, 1.708, 18.388], [7.079, 1.123, 14.506], [4.277, 4.508, 23.781], [9.526, 1.743, 22.018], [2.564, 9.461, 19.684], [4.277, 7.316, 23.833], [7.778, 2.066, 23.836], [9.455, 9.498, 19.722], [0.766, 0.387, 20.105], [4.349, 8.474, 19.862], [9.529, 8.464, 23.409], [0.779, 7.316, 23.832], [0.779, 9.758, 23.783], [8.998, 7.851, 11.492], [0.709, 6.996, 18.524], [9.495, 2.888, 17.952], [9.277, 1.578, 14.2], [9.438, 0.438, 18.309], [4.226, 5.507, 20.151], [0.865, 5.616, 20.134], [0.777, 4.508, 23.781], [2.529, 3.214, 23.407], [9.559, 4.232, 19.659], [3.177, 3.106, 18.059], [7.712, 6.895, 16.17], [7.778, 9.757, 23.783], [4.3, 0.409, 20.22], [0.498, 6.994, 16.444], [9.53, 4.468, 21.823], [6.052, 5.767, 18.206], [2.529, 9.716, 21.826], [6.029, 4.468, 21.824], [6.029, 1.743, 22.02], [7.823, 3.118, 19.823], [6.029, 3.214, 23.408], [7.778, 5.879, 22.307], [9.522, 8.137, 18.227], [7.349, 8.006, 13.704], [0.88, 3.092, 19.635], [2.529, 1.742, 22.018], [5.888, 0.501, 18.262], [4.278, 2.067, 23.833], [4.278, 0.628, 22.309], [6.03, 4.381, 19.707], [7.779, 7.316, 23.834], [2.527, 4.468, 21.824], [2.528, 8.464, 23.408], [7.782, 5.606, 20.12], [2.253, 5.398, 17.895], [0.777, 5.878, 22.306], [6.029, 8.464, 23.409], [0.777, 0.628, 22.308], [2.528, 6.994, 22.016], [4.278, 9.758, 23.784], [7.784, 2.149, 16.25], [0.781, 8.409, 19.991], [2.606, 4.31, 19.755], [7.663, 8.301, 19.857], [7.777, 0.628, 22.309], [4.278, 5.879, 22.306], [7.843, 6.884, 18.34], [10.399, -0.241, 15.754], [9.872, 4.648, 14.989], [4.088, 3.379, 15.582], [0.422, 1.06, 16.208], [5.75, 5.861, 13.138], [6.621, 8.328, 15.683], [7.919, 5.091, 14.229], [3.984, 7.101, 12.648], [2.592, 4.13, 16.473], [9.51, 9.6, 13.342], [7.495, 9.92, 15.542], [0.694, 6.399, 14.821], [9.799, 7.055, 13.739], [5.879, 2.92, 18.258], [2.264, 6.396, 11.819], [9.516, 5.606, 18.236], [2.447, 8.077, 18.139], [7.709, 0.379, 20.131], [4.382, 1.698, 18.774], [4.284, 6.975, 18.037], [2.083, 5.078, 14.881], [4.285, 2.964, 20.208]]}, "run_times": ["melt and quench of 2 cells with the learned potential PET-MAD, 64 runs (166 atoms): 2,967 to 5,848 s each on 4 vCPUs (AMD EPYC, Intel Xeon).", "r²SCAN relaxation, 120 runs (166 atoms): 178 to 1,209 s each on 16 vCPUs (AMD EPYC, Intel Xeon).", "HSE06 single point, 3 runs (166 atoms): 631 to 930 s each on 16 vCPUs (AMD EPYC, Intel Xeon)."]}